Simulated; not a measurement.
{"formula": "Tl2CaO4", "space_group": "Cmcm", "property": "phonon spectrum", "method": {"name": "harmonic phonons by finite displacements in r²SCAN", "program": "Our DFT code for the forces and phonopy 4.13 for the interpolation, with our own scripts for the force constants and sums", "known_error": "In our tests of r²SCAN, 11 of 136 crystals with a measured structure had an imaginary mode, and in 7 crystals whose lowest mode was at 20i to 73i cm⁻¹, VASP's lay within 9 cm⁻¹ of it."}, "notes": ["The force constants are from frozen waves at 6 distinct wavevectors, on a superlattice that is at least 6 Å across.", "The LO–TO splitting is from Born charges and ε∞ found by perturbation theory in our DFT code with r²SCAN.", "The optical frequencies at Γ are without the shift of the longitudinal modes.", "The zone's boundary is listed only where a wave doubles the cell.", "The dispersion's lines are in the reciprocal axes of the conventional cell, and run from Γ up to the wave that doubles the primitive cell. A point with * is interpolated, which is least sure for the lowest branches, and can make a real mode imaginary. At ζ = 0 the longitudinal modes have their shift for that direction. On a superlattice under 10 Å across, a low mode with * can be off by half or more, as one was in our test of HfVGe.", "A negative frequency is an imaginary one.", "Wavevectors q are in the reciprocal axes of the conventional cell. After ≡ comes the shortest equivalent one.", "The vibrations are calculated without spin–orbit coupling, which can shift them with such heavy atoms."], "caution": "Some of these results are doubtful; see the notes after them.", "values": {"has_imaginary_modes": true, "most_imaginary_frequency_cm-1": -47, "most_imaginary_at": "Γ", "highest_frequency_cm-1": 569, "optical_frequencies_at_gamma_cm-1": [-47, 34, 72, 73, 95, 95, 104, 107, 118, 119, 133, 151, 162, 177, 195, 215, 224, 232, 233, 240, 271, 285, 287, 287, 292, 299, 301, 310, 312, 318, 374, 426, 445, 451, 462, 485, 497, 520, 561], "highest_longitudinal_frequency_at_gamma_cm-1": 569, "frequencies_at_zone_boundary_cm-1": {"q = (1, 0, 0) ≡ (0, 1, 0)": [-18, 53, 55, 58, 61, 62, 73, 77, 89, 91, 108, 115, 123, 129, 134, 144, 154, 194, 218, 219, 226, 230, 236, 242, 251, 278, 297, 301, 323, 335, 344, 361, 372, 390, 406, 455, 468, 491, 495, 513, 533, 533], "q = (0, 0, 1/2)": [25, 25, 34, 34, 68, 68, 72, 72, 112, 112, 113, 113, 130, 130, 153, 153, 187, 187, 224, 224, 237, 237, 277, 277, 287, 287, 290, 290, 298, 298, 307, 307, 354, 354, 450, 450, 466, 466, 489, 489, 567, 567], "q = (1/2, 1/2, 0)": [37, 68, 73, 77, 84, 95, 96, 100, 114, 114, 120, 126, 140, 145, 174, 192, 196, 207, 209, 255, 273, 279, 284, 292, 294, 311, 312, 320, 326, 358, 378, 381, 381, 417, 417, 425, 429, 431, 463, 477, 500, 520], "q = (1, 0, 1/2) ≡ (0, 1, 1/2)": [52, 52, 54, 54, 60, 60, 72, 72, 89, 89, 119, 119, 120, 120, 140, 140, 198, 198, 221, 221, 227, 227, 248, 248, 279, 279, 286, 286, 330, 330, 344, 344, 365, 365, 438, 438, 481, 481, 497, 497, 539, 539], "q = (1/2, 1/2, 1/2)": [60, 60, 81, 81, 87, 87, 97, 97, 109, 109, 129, 129, 140, 140, 183, 183, 206, 206, 243, 243, 270, 270, 291, 291, 305, 305, 322, 322, 341, 341, 373, 373, 387, 387, 418, 418, 441, 441, 466, 466, 514, 514]}, "dispersion_cm-1": {"(ζ, 0, 0)": {"ζ = 0": [-47, 0, 0, 0, 34, 72, 73, 95, 95, 104, 117, 118, 119, 133, 151, 162, 177, 195, 215, 224, 233, 240, 257, 285, 287, 287, 292, 299, 301, 310, 311, 318, 374, 426, 445, 451, 462, 475, 485, 497, 520, 561], "ζ = 1/2*": [37, 70, 72, 73, 91, 95, 98, 100, 112, 117, 119, 128, 133, 148, 169, 197, 201, 208, 214, 270, 271, 272, 277, 285, 286, 295, 320, 325, 352, 355, 364, 372, 386, 416, 418, 425, 431, 432, 464, 477, 501, 520], "ζ = 1": [-18, 53, 55, 58, 61, 62, 73, 77, 89, 91, 108, 115, 123, 129, 134, 144, 154, 194, 218, 219, 226, 230, 236, 242, 251, 278, 297, 301, 323, 335, 344, 361, 372, 390, 406, 455, 468, 491, 495, 513, 533, 533]}, "(0, ζ, 0)": {"ζ = 0": [-47, 0, 0, 0, 34, 72, 73, 95, 95, 107, 112, 118, 119, 133, 151, 177, 183, 195, 215, 232, 233, 235, 240, 271, 285, 287, 287, 292, 299, 301, 312, 318, 373, 426, 445, 447, 451, 485, 494, 507, 520, 561], "ζ = 1/2*": [9, 32, 32, 42, 66, 69, 69, 70, 84, 97, 111, 118, 121, 138, 143, 167, 172, 194, 217, 222, 225, 229, 237, 258, 263, 280, 296, 305, 313, 324, 328, 329, 369, 414, 424, 451, 460, 488, 497, 511, 525, 549], "ζ = 1": [-18, 53, 55, 58, 61, 62, 73, 77, 89, 91, 108, 115, 123, 129, 134, 144, 154, 194, 218, 219, 226, 230, 236, 242, 251, 278, 297, 301, 323, 335, 344, 361, 372, 390, 406, 455, 468, 491, 495, 513, 533, 533]}, "(0, 0, ζ)": {"ζ = 0": [0, 0, 0, 34, 48, 72, 73, 95, 104, 107, 118, 119, 132, 133, 151, 162, 177, 196, 215, 224, 232, 240, 258, 271, 285, 287, 287, 292, 299, 301, 310, 312, 343, 374, 445, 451, 462, 471, 485, 497, 561, 569], "ζ = 1/4*": [14, 18, 32, 37, 45, 72, 73, 88, 107, 109, 116, 117, 128, 140, 141, 164, 176, 195, 218, 229, 229, 240, 268, 272, 283, 286, 289, 292, 296, 303, 308, 310, 346, 367, 447, 451, 463, 470, 486, 494, 564, 569], "ζ = 1/2": [25, 25, 34, 34, 68, 68, 72, 72, 112, 112, 113, 113, 130, 130, 153, 153, 187, 187, 224, 224, 237, 237, 277, 277, 287, 287, 290, 290, 298, 298, 307, 307, 354, 354, 450, 450, 466, 466, 489, 489, 567, 567]}}, "density_of_states": {"bin_width_cm-1": 40, "percent_of_modes": [2, 10, 13, 9, 5, 8, 9, 10, 8, 6, 5, 7, 4, 3, 0], "percent_imaginary": 0.1}, "mean_frequency_cm-1": null, "zero_point_energy_meV_per_atom": null, "vibrational_entropy_J_per_K_mol_atoms": null, "isochoric_heat_capacity_J_per_K_mol_atoms": null}, "structure": {"cell": {"a": 3.335, "b": 11.074, "c": 10.51}, "sites": [["Tl", "8f", 0, 0.3655, 0.072], ["Ca", "4c", 0, 0.1089, 0.25], ["O", "4a", 0, 0, 0], ["O", "4c", 0, 0.4619, 0.25], ["O", "8f", 0, 0.2804, 0.617]], "relaxed_in": "r²SCAN", "starting_structure": "a measured one from the Crystallography Open Database"}, "ground_state": {"method": "r²SCAN", "program": "our DFT code", "energy_above_hull_meV_per_atom": 0, "magnetic_order": "none"}, "notes_on_the_results": {"notes": ["There are imaginary modes at 2 of the 6 wavevectors that were calculated. The lowest calculated mode is 47i cm⁻¹ at Γ. It has 49% of its kinetic energy on O, 33% on Tl and 17% on Ca. O moves furthest. So the crystal would distort at 0 K, unless zero-point motion prevents it. Heat can make such a structure stable, which harmonic phonons can't show.", "The sums over the modes don't count as values, since they need every mode to be real. With every imaginary mode, which is 0.1% of all, taken as a real one of the same size, the sums over the zone give a mean frequency of 253 cm⁻¹, a zero-point energy of 47.1 meV per atom, and at 298 K an entropy of 27.2 and a heat capacity of 21.5 J/(K·mol of atoms).", "The remaining notes are on the crystal's structure and ground state.", "In r²SCAN, a gap as narrow as this crystal's is often half the real one, or less."]}, "run_times": {"this_property": ["Our DFT code, r²SCAN single point, 63 runs: from 13 s (14 atoms, 256 k-points) to 36 s (28 atoms, 128 k-points) on 16 vCPUs (AMD EPYC), summing to 27 min.", "Our DFT code, r²SCAN DFPT permittivity and Born charges with their ground state (14 atoms, 192 k-points, further k-points of its own for the field's response): 92 s on 16 vCPUs (AMD EPYC).", "phonopy, phonon spectrum and thermal properties from given force constants (14 atoms): 4 s on 4 vCPUs (AMD EPYC).", "phonopy, phonon density of states from given force constants (14 atoms): 3 s on 4 vCPUs (AMD EPYC).", "phonopy, phonon dispersion from given force constants (14 atoms): 2 s on 4 vCPUs (AMD EPYC).", "Together these used 7.6 vCPU-hours."]}}